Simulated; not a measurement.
{"formula": "CdPdF6", "space_group": "R-3", "property": "electric field gradients and quadrupole couplings", "method": {"name": "r²SCAN", "program": "dft", "known_error": "In our tests on 74 crystals, 83 quadrupole couplings of various elements lay typically 10% from the measured ones, and within 25% four times in five, though small ones can be far off."}, "notes": ["The gradients are for atoms at rest. Vzz is the tensor's principal value of largest size.", "The remaining notes are on the crystal's structure and ground state.", "In our tests on compounds of Rh, Ir, Pd, Pt or Au with oxygen or a halogen, the gap in r²SCAN was typically 30 to 50% narrower than HSE06's, which may itself be too wide."], "values": {"sites": {"Cd": {"Vzz_1e21_V_per_m2": -1.46, "asymmetry": 0.0, "Vzz_axis": "along c"}, "Pd": {"Vzz_1e21_V_per_m2": null}, "F": {"Vzz_1e21_V_per_m2": 22.2, "asymmetry": 0.21}}}, "structure": {"cell": {"a": 5.085, "c": 14.476}, "sites": [["Cd", "3a", 0, 0, 0], ["Pd", "3b", 0, 0, 0.5], ["F", "18f", 0.0217, 0.3673, 0.0892]], "relaxed_in": "r²SCAN", "starting_structure": "a calculated one from the Materials Project"}, "ground_state": {"method": "r²SCAN", "program": "dft", "energy_above_hull_meV_per_atom": 0, "magnetic_order": "none"}, "notes_on_the_results": {"notes": ["In 10²¹ V/m², Vzz comes out as +0.52 (asymmetry 0.00) at Pd. That isn't given as a value, since it's what is left of large parts that cancel, on which our codes have disagreed."]}, "run_times": {"this_property": ["r²SCAN single point with electric field gradients (8 atoms, 432 k-points): 8 s on 4 vCPUs (AMD EPYC)."]}}